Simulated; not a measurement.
{"film": "amorphous Ga–Zn oxide (Ga:Zn = 1:5)", "defect": "one H in an oxygen vacancy", "method": "Plane-wave PAW DFT in VASP 6.6.1, with the potentials In_d, Ga_d_GW, Zn, O and H, at 450 eV, in a periodic amorphous cell of about 72 metal atoms, made self-consistent at the one k-point (¼, ¼, ¼). Each run begins with a rough one in PBEsol, which in a charged cell gives a BRMIX warning, as it starts from neutral atoms. Every run is a single point at a structure that r²SCAN relaxed in our DFT code, in a cell that a learned potential had quenched. A defect's structure is a minimum from a search about one site. It needn't be the lowest there, nor its charge the stable one. The cell has one defect for about 100 O, and a uniform background cancels any charge. Its O are matched to the perfect film's by the least movement, which also names any vacant site, and a distance from the defect is from the nearest of that site and its H. r²SCAN and LAK are meta-GGAs, and HSE06 is a screened hybrid. A shift is a core electron's binding energy, as XPS sees it, less its element's mean in the perfect cell. An initial-state shift has no hole, and is that of the depth of r²SCAN's 1s level, for the metals too. A shift with the hole comes from the cost in total energy of taking an electron from one atom's O 1s, In 3d, Ga 2p or Zn 2p shell and out of the cell, while the valence electrons relax, without spin, and the atoms and the other core electrons are held. That cost less the 1s level's depth is set against its mean over eight O, or two atoms of that metal, drawn at random from the perfect cell, and the difference is added to the initial-state shift. A defect's cell is aligned with the perfect one on the levels of the half of the atoms that lie furthest from the defect. The atoms described are any hydroxyl's O, the nearest metal to any H on metal and, where electrons are trapped, the nearby metal or pair of metals whose spheres gain most s electrons in r²SCAN. Beside an H, those must also match the metals that hold the electrons in our DFT code. If that leaves no O or no metal, the most changed one is added, which is that within 4 Å whose 1s level the defect moves most, up or down. In, Ga and Zn count as bonded to O within 2.65, 2.35 and 2.5 Å, and to H within 2.45, 2.2 and 2.25, and H to O within 1.3.", "film's_making": "The film is modelled by 7 cubic, periodic and stoichiometric cells of 150 atoms, with no surface and no hydrogen of their own. A learned potential cooled each from a melt, at 30 K/ps from 1,900 to 700 K, at no pressure. Most compositions were cooled more slowly, but those like this one then tend to crystallise. 1 more of this film's cells was dropped for beginning to crystallise. r²SCAN relaxed the cells to zero pressure, though a cube keeps a shear stress of about 1 GPa, and aged them: it put a vacancy (neutral, and +2) or a proton at each O, or a hydride beside each metal atom, relaxed, undid that and relaxed again, and kept any form that was over 0.04 eV lower with no O–O or metal–metal bond. A wider search can still find lower ones. A sputtered or ALD film isn't made so, and its structure may differ.", "known_errors": "An initial-state shift can have the wrong sign beside a defect: in our first 450 or so defects, r²SCAN's hole added 0.4 to 1.0 eV at a hydroxyl, and took 0.3 to 1.0 eV from a metal with trapped electrons, 0.2 ± 0.1 from a hydride's metal and 0.1 ± 0.2 from an O beside a vacancy. Beside a charged defect that was alone, with no free carriers, the shifts would be roughly 0.2 eV higher for each positive charge and lower for each negative one, which can be 100% of them, and that isn't added. The few drawn atoms leave the zero of the shifts with a hole unsure by about 0.04 eV, or 8% of a shift of 0.5 eV. In five defects' cells, a cutoff of 600 eV or four k-points moved r²SCAN's shifts by at most 0.01 eV, or 2% of their mean size. Between gases, such shifts were within about 5% of those of PySCF with all electrons, though each metal had only two or three gases. No larger cell was tried, and no second code has repeated a film.", "lab_check": "Against hydroxyls' measured O 1s shifts in eight crystalline hydroxides and oxyhydroxides, r²SCAN's were 14% (0.16 eV) off on average, mostly too small, which passes our bar of 25%. LAK's and HSE06's were 12% off. In amorphous InGaZnO₄, ZnGa₂O₄ and ZnAl₂O₄, seven separations of O 1s from a metal's line, less the same in that metal's own oxide, were 92% (0.23 eV) off in r²SCAN, which misses that bar, though the sources themselves scatter by 0.1 to 0.3 eV. The shifts of metal–metal bonds in GaSe and InSe had the right sign and were 33% too small, but are too few for a test. No shift at a vacancy or a hydride was checked.", "series": "XPS shifts: single H atoms in oxygen vacancies in amorphous Ga–Zn oxide (Ga:Zn = 1:5)", "cell": {"name": "cell 1, site 76", "atoms_with_no_defect": "Ga12 Zn60 O78", "side_Å": 12.43, "film's_density_g/cm³": 5.27}, "charge": "−1", "hydrogen_is": "H on metal", "metals_about_the_vacant_site_in_the_perfect_film": "Zn4", "atoms_within_4_Å_of_the_defect_or_described_below,_by_their_numbers_in_this_cell,_xyz_in_Å": "the vacant site: 0.39 0.17 -0.36; H 149: 0.00 0.00 0.00; Zn 66: -0.77 -0.40 1.30; Zn 45: -0.82 0.09 -1.53; Zn 30: 0.67 2.01 -1.58; O 131: 0.54 -1.53 -2.18; Zn 21: 2.19 -1.62 -1.27; O 74: 0.26 2.83 0.20; O 144: 2.90 -0.80 0.51; O 101: -2.03 -1.58 -1.32; O 123: 0.55 -1.66 2.31; O 87: -0.82 1.15 2.54; Ga 11: 0.43 2.35 1.91; O 111: -2.46 -1.13 1.69; O 116: -2.22 1.74 -1.72; O 146: 1.91 1.43 2.55; Zn 47: 2.13 -2.40 1.43; Zn 15: -0.63 -2.99 -1.76; Zn 61: 0.95 -0.12 3.50; Zn 32: 0.73 -0.77 -3.91; Zn 20: -2.80 -2.44 0.37; O 103: 2.19 3.04 -2.20; Zn 16: -3.32 1.95 -0.20; Zn 55: 3.41 0.31 2.10; Zn 56: 4.31 -0.13 -0.54", "about_this_form": ["A wider search in r²SCAN has since found a lower form at this site and charge.", "In r²SCAN this form's highest filled level lies over the conduction edge or within 0.3 eV of it, so in a larger cell the band may take its electrons.", "Its H is bonded as at charge +1, and metals nearby trap the two further electrons. Except in Ga-rich films with no In, such forms nearly always lie over their site's form at +1 in HSE06, even with the Fermi level at the conduction edge."], "atoms": [{"line": "O 1s of atom 116", "is": "the most changed O within 4 Å", "neighbours_(and_how_many_O_each_metal_has)": "Zn at 1.89 Å (3 O), Zn at 1.98 Å (4 O), Zn at 2.06 Å (4 O), Zn at 2.17 Å (3 O)", "from_the_defect_Å": 3.3, "in_the_perfect_film": "Zn at 1.92 Å (3 O), Zn at 2.02 Å (4 O), Zn at 2.06 Å (4 O), Zn at 2.15 Å (4 O)", "moved_from_there_Å": 0.22, "initial-state_shift_in_r²SCAN_eV": 0.03, "of_which_the_change_from_the_perfect_film_eV": -0.59, "shift_with_the_hole_eV": {"r²SCAN": -0.54, "LAK": -0.59, "HSE06": -0.65}}, {"line": "Zn 2p of atom 66", "is": "the nearest metal to an H on metal", "neighbours": "O at 1.89, 1.99 and 2.08 Å; H at 1.56 Å; nearest metal Zn at 2.80 Å", "from_the_defect_Å": 1.56, "in_the_perfect_film": "O at 1.90, 1.94, 2.01 and 2.04 Å; nearest metal Zn at 2.74 Å", "moved_from_there_Å": 0.18, "initial-state_shift_in_r²SCAN_eV": 0.19, "of_which_the_change_from_the_perfect_film_eV": 0.32, "shift_with_the_hole_eV": {"r²SCAN": -0.25, "LAK": -0.31, "HSE06": -0.4}}, {"line": "Zn 2p of atom 30", "is": "a metal with a share of the trapped electrons", "neighbours": "O at 1.94 and 2.00 Å; nearest metal Zn at 2.43 Å", "from_the_defect_Å": 2.22, "in_the_perfect_film": "O at 1.85, 1.89 and 1.91 Å; nearest metal Zn at 2.87 Å", "moved_from_there_Å": 0.74, "s_electrons_gained_in_r²SCAN": 0.07, "initial-state_shift_in_r²SCAN_eV": 0.47, "of_which_the_change_from_the_perfect_film_eV": -0.08, "shift_with_the_hole_eV": {"r²SCAN": -0.49, "LAK": -0.55, "HSE06": -0.7}}, {"line": "Zn 2p of atom 45", "is": "a metal with a share of the trapped electrons", "neighbours": "O at 2.07, 2.17 and 2.21 Å; H at 1.74 Å; nearest metal Zn at 2.43 Å", "from_the_defect_Å": 1.69, "in_the_perfect_film": "O at 1.96, 1.98, 2.02 and 2.10 Å; nearest metal Zn at 2.87 Å", "moved_from_there_Å": 0.31, "s_electrons_gained_in_r²SCAN": 0.06, "initial-state_shift_in_r²SCAN_eV": 0.75, "of_which_the_change_from_the_perfect_film_eV": 0.16, "shift_with_the_hole_eV": {"r²SCAN": -0.14, "LAK": -0.21, "HSE06": -0.33}}], "other_atoms_within_4_Å": {"columns": "the atom (and its neighbours), its distance from the defect in Å, its initial-state shift in r²SCAN, and the change in that from the perfect film, in eV", "rows": ["O 131 (Zn4) 2.50 0.04 -0.04", "Zn 21 (4 O, was 5 O) 2.70 0.30 -0.08", "O 74 (GaZn2) 2.72 -0.43 -0.30", "O 144 (Zn4) 2.83 0.03 0.06", "O 101 (GaZn3) 2.89 0.37 -0.08", "O 123 (Zn4) 2.89 0.02 -0.04", "O 87 (GaZn3) 2.91 -0.34 -0.10", "Ga 11 (4 O) 3.06 -0.38 -0.06", "O 111 (Zn3) 3.19 -0.76 -0.04", "O 146 (GaZn3) 3.49 -0.22 -0.07", "Zn 47 (4 O) 3.52 0.27 0.08", "Zn 15 (4 O) 3.53 0.10 -0.03", "Zn 61 (5 O) 3.62 -0.18 -0.05", "Zn 32 (3 O) 3.69 0.40 0.00", "Zn 20 (4 O) 3.73 0.29 0.08", "O 103 (GaZn2) 3.85 -0.22 -0.19", "Zn 16 (3 O) 3.86 0.58 -0.45", "Zn 55 (4 O) 3.90 -0.17 0.06", "Zn 56 (4 O) 3.94 0.35 0.21"]}, "initial-state_shifts_in_r²SCAN_of_the_cell's_77_O": {"mean_change_from_the_perfect_film_of_the_10_within_4_Å_eV": -0.14, "greatest_eV": {"here": 1.15, "at_the_same_sites_in_the_perfect_film": 1.14}, "number_over_+0.8_eV": {"here": 2, "at_the_same_sites_in_the_perfect_film": 1}}, "rough_addition_to_the_shifts_beside_the_defect_if_it_were_alone,_with_no_background_or_free_carriers,_as_a_point_charge_in_the_film's_calculated_static_permittivity_eV": -0.24, "mean_seconds_for_one_hole_on_16_vCPUs,_with_the_last_two_starting_from_r²SCAN's_orbitals": {"the start in PBEsol": 208, "r²SCAN": 264, "LAK": 323, "HSE06": 2424}, "run_times": ["r²SCAN ground state, with core levels and field gradients, in VASP, 2 runs (150 atoms): 291 to 456 s each on 16 vCPUs (AMD EPYC, Intel Xeon).", "single points with a core hole in r²SCAN, then LAK, then HSE06, in VASP, 4 runs (150 atoms): 2,782 to 3,683 s each on 16 vCPUs (AMD EPYC, Intel Xeon).", "LAK ground state, with core levels and field gradients, in VASP (150 atoms): 598 s on 16 vCPUs (AMD EPYC).", "HSE06 ground state, with core levels and field gradients, in VASP (150 atoms): 2,672 s on 16 vCPUs (Intel Xeon)."]}